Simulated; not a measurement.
{"formula": "AuAsO4", "space_group": "C2/c", "property": "point defect", "of": {"defect": "interstitial H"}, "method": {"name": "HSE06 supercell at one k-point, with the atoms held where r²SCAN left them after a search in PBEsol, and corrected for its size", "program": "VASP 6.6.1, with our DFT code for the band gap and the permittivities, and pydefect 0.10.1 for the correction", "known_error": "This sort of defect wasn't checked systematically, but donors' levels deeper than 0.1 eV were 0.3 eV from measured ones on average, and anion vacancies' 0.5 eV."}, "notes": ["Charges from +1 to −3 were calculated, in a supercell of 48 atoms whose images lie 9.8 Å apart. There, at one mean-value k-point, away from Γ, VASP relaxed 21 defect structures with PBEsol, and then, with r²SCAN, the best at each charge that the defect held. A relaxation stops, often at its first step in the second functional, once it is predicted to gain under 4 meV more in the first or 8 meV in the second, and that gain is counted. One that runs out of steps may have up to 50 meV left. The size correction (after Kumagai and Oba) uses a static permittivity of 5.1 to 6.9 by axis.", "Only its likeliest places were calculated, so a lower one may have been missed.", "The remaining notes are on the crystal's structure and ground state.", "In our tests on compounds of Rh, Ir, Pd, Pt or Au with oxygen or a halogen, the gap in r²SCAN was typically 30 to 50% narrower than HSE06's, which may itself be too wide."], "caution": "Some of these results are doubtful; see the notes after them.", "structure": {"cell": {"a": 8.031, "b": 5.879, "c": 7.849, "beta": 96.33}, "sites": [["Au", "4c", 0.25, 0.25, 0], ["As", "4e", 0, 0.0658, 0.25], ["O", "8f", 0.0212, 0.2291, 0.0743], ["O", "8f", 0.1808, 0.0861, 0.7826]], "relaxed_in": "r²SCAN", "starting_structure": "a calculated one from the Materials Project"}, "values": {"stable_charges": null, "transition_levels": null}, "ground_state": {"method": "r²SCAN", "program": "our DFT code", "energy_above_hull_meV_per_atom": 0, "magnetic_order": "none"}, "notes_on_the_results": {"notes": ["VASP then ran HSE06 on five of the defect's structures and on the perfect cell, with the atoms held. Those are the states that were stable in r²SCAN or might become so, and the hybrid hasn't tested any other charge. The valence-band top is the perfect cell's highest level, moved by r²SCAN's step from its k-point to the true top, and the gap of 3.7 eV is HSE06's by our DFT code. These values leave out spin–orbit coupling, which widens the ground state's gap by 0.02 eV.", "Its levels in HSE06 aren't settled, since not every run finished soundly.", "Counting from the valence-band top, the study from r²SCAN's energies, in the same gap, has (+1/0) at 1.92 eV; (0/−1) unsettled at 3.42 eV. That study's energy at a charge of 0 isn't plain r²SCAN's, whose self-interaction tends to spread a carrier. The trapped electron's energy is taken from its orbital, as calculated in the same structure without that carrier.", "These further numbers aren't settled. By HSE06's own states, at +1, 0 and −1, (+1/0) lies 1.45 eV below the conduction-band bottom, and (0/−1) lies 0.43 eV below the conduction-band bottom."]}, "run_times": {"this_property": ["Our DFT code, r²SCAN single point (12 atoms, 48 k-points): 9 s on 4 vCPUs (AMD EPYC).", "Our DFT code, HSE06 single point with band energies (12 atoms, 48 k-points, bands at 3 k-points): 54 s on 16 vCPUs (AMD EPYC).", "Our DFT code, r²SCAN single point with band energies (12 atoms, 108 k-points, bands at 4 k-points): 12 s on 4 vCPUs (AMD EPYC).", "Our DFT code, r²SCAN DFPT Γ-point phonons, permittivity and Born charges with their ground state (12 atoms, 96 k-points, further k-points of its own for the field's response): 31 s on 16 vCPUs (AMD EPYC).", "pydefect, finite-size charge corrections, 32 runs: 2 to 4 s each on 4 vCPUs, summing to 74 s.", "Its runs, timed or not, include those on the perfect crystal, and the semilocal search for the defect's structures."]}}